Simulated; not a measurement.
{"formula": "OsSbTe", "space_group": "P2_1/c", "property": "infrared spectrum", "method": {"name": "r²SCAN, from the harmonic vibrations at Γ and the Born charges", "program": "dft", "known_error": "In our tests of r²SCAN on 200 measured infrared and Raman lines of 41 crystals, half of the frequencies were within 1.6% and nine in ten within 7%, soft ones worst, but no intensity was compared with a measurement."}, "notes": ["By symmetry, the optical modes are 9Ag + 9Bg, seen in Raman spectra alone; and 8Au + 7Bu, seen in infrared spectra alone.", "Only a few kinds of bond are examined in naming a mode's motion, so it may also stretch others.", "The lines are at their harmonic, transverse frequencies. Stability away from Γ wasn't calculated. Intensities are areas, averaged over directions and for a mole of the formula as it's written. A relative one has the largest as 100, and is null where symmetry forbids the line. Brackets give the direction of the field that is absorbed. Only the main shares of the kinetic energy are given.", "The values leave out spin–orbit coupling."], "caution": "The crystal's structure or ground state is in some doubt; see the notes after the results.", "structure": {"cell": {"a": 6.663, "b": 6.564, "c": 6.734, "beta": 113.63}, "sites": [["Os", "4e", 0.2238, 0.0009, 0.2051], ["Sb", "4e", 0.3598, 0.1391, 0.6154], ["Te", "4e", 0.1534, 0.6345, 0.318]], "relaxed_in": "r²SCAN", "starting_structure": "a calculated one from the Materials Project"}, "values": {"infrared_active_lines": 15, "strongest_line_cm-1": 190, "its_intensity_km_per_mol": 284, "total_intensity_km_per_mol": 1142, "highest_polar_longitudinal_frequency_cm-1": 249, "lines": [{"frequency_cm-1": 85, "symmetry": "Ag", "relative_intensity": null, "raman_active": true, "kinetic_energy": "Te 40%, Sb 39%, Os 21%"}, {"frequency_cm-1": 86, "symmetry": "Bg", "relative_intensity": null, "raman_active": true, "kinetic_energy": "Te 41%, Sb 32%, Os 27%"}, {"frequency_cm-1": 105, "symmetry": "Au (∥ b)", "relative_intensity": 0, "raman_active": false, "kinetic_energy": "Os 52%, Te 26%, Sb 22%"}, {"frequency_cm-1": 106, "symmetry": "Bg", "relative_intensity": null, "raman_active": true, "kinetic_energy": "Os 49%, Te 27%, Sb 24%"}, {"frequency_cm-1": 110, "symmetry": "Ag", "relative_intensity": null, "raman_active": true, "kinetic_energy": "Os 52%, Te 30%, Sb 19%"}, {"frequency_cm-1": 116, "symmetry": "Au (∥ b)", "relative_intensity": 13, "raman_active": false, "kinetic_energy": "Sb 39%, Os 30%, Te 30%"}, {"frequency_cm-1": 140, "symmetry": "Ag", "relative_intensity": null, "raman_active": true, "kinetic_energy": "Te 47%, Sb 46%"}, {"frequency_cm-1": 143, "symmetry": "Au (∥ b)", "relative_intensity": 14, "raman_active": false, "kinetic_energy": "Os 50%, Sb 37%"}, {"frequency_cm-1": 144, "symmetry": "Bu (⊥ b)", "relative_intensity": 40, "raman_active": false, "kinetic_energy": "Sb 45%, Os 30%, Te 25%"}, {"frequency_cm-1": 146, "symmetry": "Bg", "relative_intensity": null, "raman_active": true, "kinetic_energy": "Sb 46%, Te 43%"}, {"frequency_cm-1": 148, "symmetry": "Ag", "relative_intensity": null, "raman_active": true, "kinetic_energy": "Sb 60%, Os 40%"}, {"frequency_cm-1": 150, "symmetry": "Bg", "relative_intensity": null, "raman_active": true, "kinetic_energy": "Os 47%, Sb 40%"}, {"frequency_cm-1": 154, "symmetry": "Bu (⊥ b)", "relative_intensity": 14, "raman_active": false, "kinetic_energy": "Os 73%, Sb 22%"}, {"frequency_cm-1": 159, "symmetry": "Ag", "relative_intensity": null, "raman_active": true, "kinetic_energy": "Os 62%, Sb 20%, Te 18%"}, {"frequency_cm-1": 166, "symmetry": "Bu (⊥ b)", "relative_intensity": 7, "raman_active": false, "kinetic_energy": "Sb 73%, Te 18%", "motion": "stretches Os–Sb"}, {"frequency_cm-1": 170, "symmetry": "Au (∥ b)", "relative_intensity": 20, "raman_active": false, "kinetic_energy": "Te 45%, Os 36%, Sb 19%", "motion": "stretches Os–Te and Os–Sb"}, {"frequency_cm-1": 171, "symmetry": "Bg", "relative_intensity": null, "raman_active": true, "kinetic_energy": "Os 78%, Sb 17%"}, {"frequency_cm-1": 172, "symmetry": "Ag", "relative_intensity": null, "raman_active": true, "kinetic_energy": "Te 44%, Sb 31%, Os 25%"}, {"frequency_cm-1": 173, "symmetry": "Au (∥ b)", "relative_intensity": 10, "raman_active": false, "kinetic_energy": "Sb 62%, Os 24%", "motion": "stretches Os–Sb"}, {"frequency_cm-1": 179, "symmetry": "Bu (⊥ b)", "relative_intensity": 27, "raman_active": false, "kinetic_energy": "Te 57%, Sb 23%, Os 20%"}, {"frequency_cm-1": 183, "symmetry": "Bu (⊥ b)", "relative_intensity": 34, "raman_active": false, "kinetic_energy": "Te 62%, Sb 20%, Os 18%", "motion": "stretches Os–Te"}, {"frequency_cm-1": 183, "symmetry": "Au (∥ b)", "relative_intensity": 11, "raman_active": false, "kinetic_energy": "Te 56%, Sb 24%, Os 20%"}, {"frequency_cm-1": 184, "symmetry": "Ag", "relative_intensity": null, "raman_active": true, "kinetic_energy": "Sb 55%, Te 27%, Os 17%", "motion": "stretches Os–Sb"}, {"frequency_cm-1": 189, "symmetry": "Bg", "relative_intensity": null, "raman_active": true, "kinetic_energy": "Os 37%, Sb 35%, Te 28%", "motion": "stretches Os–Sb and Os–Te"}, {"frequency_cm-1": 190, "symmetry": "Bu (⊥ b)", "relative_intensity": 100, "raman_active": false, "kinetic_energy": "Sb 56%, Os 38%", "motion": "stretches Os–Sb"}, {"frequency_cm-1": 192, "symmetry": "Au (∥ b)", "relative_intensity": 15, "raman_active": false, "kinetic_energy": "Sb 68%, Te 21%", "motion": "stretches Os–Sb"}, {"frequency_cm-1": 195, "symmetry": "Ag", "relative_intensity": null, "raman_active": true, "kinetic_energy": "Os 43%, Te 29%, Sb 28%", "motion": "stretches Os–Sb and Os–Te"}, {"frequency_cm-1": 197, "symmetry": "Bg", "relative_intensity": null, "raman_active": true, "kinetic_energy": "Sb 46%, Os 30%, Te 23%", "motion": "stretches Os–Sb"}, {"frequency_cm-1": 202, "symmetry": "Bg", "relative_intensity": null, "raman_active": true, "kinetic_energy": "Sb 46%, Te 41%", "motion": "stretches Os–Sb"}, {"frequency_cm-1": 216, "symmetry": "Ag", "relative_intensity": null, "raman_active": true, "kinetic_energy": "Te 65%, Os 33%", "motion": "stretches Os–Te"}, {"frequency_cm-1": 230, "symmetry": "Bu (⊥ b)", "relative_intensity": 54, "raman_active": false, "kinetic_energy": "Te 69%, Os 25%", "motion": "stretches Os–Te"}, {"frequency_cm-1": 232, "symmetry": "Au (∥ b)", "relative_intensity": 42, "raman_active": false, "kinetic_energy": "Te 65%, Os 34%", "motion": "stretches Os–Te"}, {"frequency_cm-1": 235, "symmetry": "Bg", "relative_intensity": null, "raman_active": true, "kinetic_energy": "Te 80%", "motion": "stretches Os–Te"}]}, "ground_state": {"method": "r²SCAN", "program": "dft", "energy_above_hull_meV_per_atom": 0, "magnetic_order": "none"}, "notes_on_the_results": {"notes": ["The Born charges, as means over directions and each element's atoms, are −6.43 for Os, 3.60 for Sb and 2.83 for Te.", "The remaining notes are on the crystal's structure and ground state.", "Without spin–orbit coupling, a narrow gap in r²SCAN of a compound of Sb, Te, Hg or Tl can be too wide as well as too narrow."]}, "run_times": {"this_property": ["r²SCAN DFPT Γ-point phonons, permittivity and Born charges with their ground state (12 atoms, 96 k-points, further k-points of its own for the field's response): 63 s on 16 vCPUs (AMD EPYC)."]}}